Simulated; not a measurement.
{"material": "AlN with Lu on 33.3% of the cation sites, stress-free", "wanted": "its permittivity, stiffness and piezoelectric constants", "series": ["AlN with 16 X on cation sites, in a cell of 48 formula units, stress-free: the element X changes", "AlN with n Lu on cation sites, in a cell of 48 formula units, stress-free: the number n changes"], "method": "Plane-wave PAW DFT in our DFT code, at 0 K, in a neutral periodic cell of 48 formula units, Al32Lu16N48, with a smooth cutoff centred at 570 eV (510 in HSE06). Structures were searched with the learned potential PET-MAD, and relaxed on the forces of r²SCAN+rVV10. The cations are in one fixed quasi-random arrangement. The cell's a and c are relaxed, and it keeps its hexagonal shape. Values in r²SCAN, PBEsol, LDA and HSE06 are each relaxed again in that functional, on its own lattice. Gaps are between the last filled and the first empty level on four k-points that include Γ, after a search for lower electronic states. Optical permittivities and Born charges are by perturbation theory, on k-points that our DFT code refines. The ions' harmonic response, the stiffness and the Berry phases are by finite differences on the k-point (¼, ¼, ¼), and in HSE06 on those four points.", "definitions": "Permittivities are relative and at fixed strain, stiffnesses are at fixed field, and piezoelectric constants are the proper ones. All are those of one domain, with no part from moving walls, hopping defects or a change of phase. Axis 3 is c, from a cation to the anion that it bonds along c, and the tensors are averaged about it. d33f = e33/C33 and e31f = e31 − e33·C13/C33 are a clamped film's, kt² = e33²/(e33² + ε₀·ε33·C33), and the sound speed is the longitudinal one at open circuit. The effective polar frequency is that at which one vibration with all the Born charges' strength would give the ions' part of the permittivity. The shifts are means along axis 3, for a field or a strain along it, and linearity is tested only there. Coordinations are Hoppe's effective ones.", "known_errors": ["Mean errors of r²SCAN+rVV10 against measurements at room temperature, with marks that were set beforehand: undoped wurtzites' stiffness, 5% on 15 values (mark 10%); undoped wurtzites' piezoelectric constants, 17% on 6 values (mark 20%); undoped wurtzites' static permittivity, 8% on 5 values (mark 15%); AlScN's stiffness, 5% on 14 values (mark 10%) and 8% on 6 changes with doping (mark 50%); AlScN's piezoelectric constants e, 10% on 11 values (mark 20%) and 22% on 2 changes with doping (mark 50%); AlScN's piezoelectric constants d, 13% on 7 values (mark 30%); d33 in wurtzite alloys other than AlScN, 57% on 4 values (mark 30%), which misses; their gain in d33, 37% on 6 changes with doping (mark 50%); AlN alloys' coupling, 36% on 7 values (mark 30%) and 65% on 2 changes with doping (mark 50%), which misses; AlN alloys' sound speed, 6% on 5 values (mark 7%) and 20% on 3 changes with doping (mark 50%); AlN alloys' static permittivity, 19% on 8 values (mark 20%); wurtzites' optical permittivity, 12% on 11 values (mark 10%) and 37% on 5 changes with doping (mark 50%), which misses.", "For AlN and its alloys alone, the sizes were off by these amounts: static permittivity −35 to +15% (9 values); constants e −13 to +24% (14 values); constants d −22 to +28% (9 values); coupling −4 to +94% (7 values); stiffness −16 to +14% (19 values); optical permittivity −6 to −3% (3 values).", "Most alloys' measured values are films' or resonators', and laboratories differ by up to about half, so that error may not all be the method's. Strained films, GaN's piezoelectric constants and hosts other than AlN, GaN and ZnO weren't checked against measurements.", "Against denser k-meshes, in three alloys, the semilocal permittivities, stiffnesses and e33 moved by 0.2% at most, and the shears' e by under 2%.", "In 8 polar cells VASP, along our DFT code's patterns of shifts, differed on average by 12.6% in the ions' part of ε33, 1.2% in e33 and 0.3% in C33.", "In 12 nitride alloys, the standard deviation between two or three quasi-random arrangements was 0 to 8% in e33, 1 to 12% in d33f and 0 to 5% in ε33."], "phases": {"wurtzite": {"static_permittivity_33": {"r²SCAN+rVV10": 12.13, "r²SCAN": 12.15, "PBEsol": 12.89, "LDA": 12.62, "HSE06": 12.22}, "static_permittivity_11": {"r²SCAN+rVV10": 9.28, "r²SCAN": 9.31, "PBEsol": 9.82, "LDA": 9.63, "HSE06": 9.18}, "optical_permittivity_33": {"r²SCAN+rVV10": 5.19, "r²SCAN": 5.16, "PBEsol": 5.7, "LDA": 5.64, "HSE06": 4.95}, "optical_permittivity_11": {"r²SCAN+rVV10": 5.02, "r²SCAN": 4.99, "PBEsol": 5.48, "LDA": 5.44, "HSE06": 4.78}, "e33_C_per_m2": {"r²SCAN+rVV10": 2.16, "r²SCAN": 2.09, "PBEsol": 2.25, "LDA": 2.34, "HSE06": 2.17}, "e31_C_per_m2": {"r²SCAN+rVV10": -0.74, "r²SCAN": -0.71, "PBEsol": -0.74, "LDA": -0.77, "HSE06": -0.74}, "e15_C_per_m2": {"r²SCAN+rVV10": -0.31, "r²SCAN": -0.29, "PBEsol": -0.31, "LDA": -0.32, "HSE06": -0.31}, "d33_pm_per_V": {"r²SCAN+rVV10": 17.3, "r²SCAN": 16.2, "PBEsol": 20.6, "LDA": 21.1, "HSE06": 17.5}, "d31_pm_per_V": {"r²SCAN+rVV10": -7.0, "r²SCAN": -6.5, "PBEsol": -8.2, "LDA": -8.4, "HSE06": -7.0}, "d15_pm_per_V": {"r²SCAN+rVV10": -3.5, "r²SCAN": -3.3, "PBEsol": -3.7, "LDA": -3.7, "HSE06": -3.5}, "d33f_pm_per_V": {"r²SCAN+rVV10": 9.47, "r²SCAN": 9.11, "PBEsol": 10.79, "LDA": 10.79, "HSE06": 9.63}, "e31f_C_per_m2": {"r²SCAN+rVV10": -1.95, "r²SCAN": -1.85, "PBEsol": -2.09, "LDA": -2.21, "HSE06": -1.95}, "thickness_coupling_kt2_percent": {"r²SCAN+rVV10": 16.0, "r²SCAN": 15.0, "PBEsol": 17.5, "LDA": 18.5, "HSE06": 16.2}, "C33_GPa": {"r²SCAN+rVV10": 228, "r²SCAN": 229, "PBEsol": 209, "LDA": 217, "HSE06": 225}, "C11_GPa": {"r²SCAN+rVV10": 284, "r²SCAN": 283, "PBEsol": 269, "LDA": 283, "HSE06": 281}, "C12_GPa": {"r²SCAN+rVV10": 139, "r²SCAN": 135, "PBEsol": 136, "LDA": 145, "HSE06": 136}, "C13_GPa": {"r²SCAN+rVV10": 128, "r²SCAN": 125, "PBEsol": 125, "LDA": 134, "HSE06": 126}, "C44_GPa": {"r²SCAN+rVV10": 89, "r²SCAN": 89, "PBEsol": 84, "LDA": 87, "HSE06": 89}, "sound_speed_along_c_km_per_s": {"r²SCAN+rVV10": 6.63, "r²SCAN": 6.63, "PBEsol": 6.4, "LDA": 6.48, "HSE06": 6.61}, "gap_eV": {"r²SCAN+rVV10": 3.54, "r²SCAN": 3.56, "PBEsol": 3.0, "LDA": 3.1, "HSE06": 4.24}, "lattice_constants_A": {"r²SCAN+rVV10": [3.311, 5.11], "r²SCAN": [3.316, 5.126], "PBEsol": [3.317, 5.102], "LDA": [3.29, 5.053], "HSE06": [3.321, 5.118]}, "what_explains_them_in_r²SCAN+rVV10": {"c_over_a": 1.543, "mean_u": 0.3924, "least_and_most_buckling_of_a_column_A": [0.3, 0.69], "volume_per_cation_site_A3": 24.26, "density_g_per_cm3": 6.181, "by_element": {"Al": {"coordination": 3.9, "bond_A": 1.917, "bader_charge_e": 2.49, "born_charge_11_33_e": [2.63, 2.75], "shift_against_N_pm_per_MV_per_cm": 0.27, "shift_against_N_pm_per_percent_of_strain": 0.93}, "Lu": {"coordination": 4.0, "bond_A": 2.165, "bader_charge_e": 1.92, "born_charge_11_33_e": [2.85, 3.14], "shift_against_N_pm_per_MV_per_cm": 0.41, "shift_against_N_pm_per_percent_of_strain": 2.23}, "N": {"coordination": 3.6, "bond_A": 1.962, "bader_charge_e": -2.3, "born_charge_11_33_e": [-2.7, -2.88]}}, "largest_shear_stress_that_the_held_shape_leaves_GPa": 1.0, "effective_polar_frequency_11_33_per_cm": [582, 484], "ions'_part_of_the_permittivity_33": {"linear": 6.94, "between fields of ±1 MV/cm": 6.93}, "with_the_ions_clamped": {"e33_C_per_m2": -0.49, "C33_GPa": 369}, "ions'_part_of_e33_C_per_m2": {"linear": 2.65, "between strains of ±0.5%": 2.65}}}}, "changes": {"from": "AlN, stress-free", "the wurtzite phase's static permittivity along c": {"r²SCAN+rVV10": 2.98, "r²SCAN": 2.98, "PBEsol": 3.1, "LDA": 3.09, "HSE06": 3.07, "methods_agree_on_the_sign": "yes"}, "the wurtzite phase's e33, in C/m²": {"r²SCAN+rVV10": 0.65, "r²SCAN": 0.63, "PBEsol": 0.66, "LDA": 0.7, "HSE06": 0.64, "methods_agree_on_the_sign": "yes"}, "the wurtzite phase's d33 with its plane clamped, in pm/V": {"r²SCAN+rVV10": 5.55, "r²SCAN": 5.3, "PBEsol": 6.31, "LDA": 6.36, "HSE06": 5.61, "methods_agree_on_the_sign": "yes"}, "the wurtzite phase's thickness coupling kt², in %": {"r²SCAN+rVV10": 9.2, "r²SCAN": 8.6, "PBEsol": 9.9, "LDA": 10.6, "HSE06": 9.1, "methods_agree_on_the_sign": "yes"}, "the wurtzite phase's C33, in GPa": {"r²SCAN+rVV10": -156, "r²SCAN": -155, "PBEsol": -145, "LDA": -154, "HSE06": -156, "methods_agree_on_the_sign": "yes"}}, "r²SCAN+rVV10_structure_of_the_wurtzite_phase": {"cell_A": [[9.934, 0.0, 0.0], [0.0, 11.471, 0.0], [0.0, 0.0, 10.22]], "fractional_positions": {"Al": "0.9987 0.0138 0.9986; 0.1660 0.2422 0.0002; 0.9966 0.1581 0.2497; 0.9920 0.0103 0.5041; 0.1477 0.2551 0.5024; 0.9929 0.1709 0.7515; 0.1606 0.4119 0.7526; 0.9904 0.6736 0.2628; 0.1533 0.9278 0.2599; 0.9876 0.4950 0.5136; 0.9920 0.6701 0.7435; 0.1567 0.9221 0.7510; 0.3317 0.1691 0.2649; 0.5093 0.4060 0.2613; 0.5145 0.2480 0.4951; 0.3397 0.4937 0.0093; 0.5038 0.7457 0.9965; 0.5156 0.9204 0.2617; 0.5179 0.7506 0.5077; 0.5087 0.9097 0.7435; 0.8318 0.2452 0.9948; 0.6735 0.1587 0.2623; 0.6779 0.9969 0.5041; 0.8329 0.2481 0.5069; 0.6762 0.1626 0.7428; 0.8298 0.4119 0.7482; 0.6570 0.4971 0.9964; 0.8399 0.9219 0.2615; 0.6797 0.5017 0.5086; 0.8289 0.7512 0.5091; 0.6743 0.6681 0.7485; 0.8411 0.9236 0.7435", "Lu": "0.1568 0.4087 0.2371; 0.9934 0.4949 0.9779; 0.1537 0.7579 0.0053; 0.1556 0.7561 0.4913; 0.3358 0.9958 0.0082; 0.5045 0.2540 0.0083; 0.3398 0.9994 0.4826; 0.3279 0.1639 0.7331; 0.5075 0.4157 0.7386; 0.3409 0.6736 0.2382; 0.3316 0.4924 0.4854; 0.3338 0.6709 0.7522; 0.6710 0.9996 0.9957; 0.8304 0.4098 0.2498; 0.8278 0.7581 0.9905; 0.6710 0.6679 0.2491", "N": "0.9965 0.0021 0.1899; 0.1647 0.2235 0.1885; 0.9912 0.1689 0.4396; 0.1357 0.4117 0.4467; 0.9997 0.0103 0.6898; 0.1403 0.2581 0.6880; 0.9992 0.1749 0.9403; 0.1848 0.4042 0.9508; 0.9915 0.5243 0.1868; 0.1487 0.7640 0.2251; 0.9746 0.6537 0.4507; 0.1426 0.9364 0.4400; 0.9963 0.4988 0.7082; 0.1465 0.7610 0.7062; 0.9937 0.6684 0.9231; 0.1499 0.9344 0.9365; 0.3388 0.0008 0.2328; 0.5047 0.2407 0.2234; 0.3282 0.1928 0.4546; 0.5285 0.4100 0.4502; 0.3339 0.9759 0.6984; 0.5209 0.2360 0.6803; 0.3248 0.1707 0.9437; 0.4959 0.4294 0.9460; 0.3506 0.4831 0.2056; 0.5105 0.7759 0.1783; 0.3541 0.6796 0.4544; 0.5307 0.9062 0.4447; 0.3133 0.4910 0.6940; 0.5232 0.7523 0.6902; 0.3395 0.6583 0.9755; 0.5031 0.8960 0.9260; 0.6741 0.0010 0.2113; 0.8332 0.2286 0.1839; 0.6756 0.1608 0.4483; 0.8318 0.4111 0.4633; 0.6729 0.9986 0.6936; 0.8336 0.2488 0.6926; 0.6789 0.1724 0.9266; 0.8070 0.4038 0.9381; 0.6502 0.4883 0.1824; 0.8481 0.7667 0.2028; 0.6729 0.6638 0.4593; 0.8391 0.9169 0.4515; 0.6892 0.5114 0.6914; 0.8331 0.7569 0.6984; 0.6522 0.6550 0.9383; 0.8540 0.9335 0.9262"}}, "run_times": ["one phase's search with PET-MAD, and its r²SCAN+rVV10 relaxations in our DFT code (96 atoms): 219 s on 4 vCPUs (AMD EPYC).", "one phase's search with PET-MAD, and its r²SCAN+rVV10 relaxations in our DFT code (96 atoms): 222 s on 8 vCPUs (Intel Xeon).", "r²SCAN+rVV10 relaxations and responses to fields and strains, for 1 phase, in our DFT code (96 atoms): 1,313 s on 8 vCPUs (AMD EPYC).", "the phases relaxed again in r²SCAN, in our DFT code, with steps from PET-MAD (96 atoms): 63 s on 4 vCPUs (AMD EPYC).", "r²SCAN relaxations and responses to fields and strains, for 1 phase, in our DFT code (96 atoms): 1,058 s on 8 vCPUs (AMD EPYC).", "the phases relaxed again in PBEsol, in our DFT code, with steps from PET-MAD (96 atoms): 68 s on 4 vCPUs (AMD EPYC).", "PBEsol relaxations and responses to fields and strains, for 1 phase, in our DFT code (96 atoms): 646 s on 8 vCPUs (AMD EPYC).", "the phases relaxed again in LDA, in our DFT code, with steps from PET-MAD (96 atoms): 66 s on 4 vCPUs (AMD EPYC).", "LDA relaxations and responses to fields and strains, for 1 phase, in our DFT code (96 atoms): 534 s on 8 vCPUs (AMD EPYC).", "HSE06 relaxations and responses to fields and strains, for 1 phase, in our DFT code (96 atoms): 187 s on one H200."]}